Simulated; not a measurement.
{"material": "Hf2NiP", "space_group": "P2_1/m (11)", "method": "Plane-wave PAW DFT in our DFT code, on a perfect, fully ordered crystal, which may really be disordered, or stable only at another pressure or temperature. The main method, r²SCAN, relaxed it at 0 K within its space group, and searched its primitive cell for a lower electronic or magnetic state. Its Fermi surface is in r²SCAN, PBEsol, LAK (the meta-GGA of Lebeda, Aschebrock and Kümmel), HSE06 and r²SCAN with spin–orbit coupling, all from that structure and any moments, with no further search. Spin–orbit coupling is left out unless it's named. The interpolated bands were cut into sheets at a row of energies, for a thermal mean at 295 K, and Chambers's formula was summed over the electrons' semiclassical orbits on them, without magnetic breakdown. Except in any section on phonons, the scattering isn't calculated. Every state is assumed to have either the same mean free path λ or the same relaxation time, whose size then cancels from the weak-field Hall coefficient.", "definitions": "The Hall tensor R is that of E = (R B) × J, and is negative for electrons. Its mean is a third of its trace. The Hall density is 1/|eR|, from that mean, and counts the carriers only for a single round pocket. ρλ is the resistivity times an equal path, and its mean is that of the mean conductivity. The Hall mobility is the size of the mean R over the mean resistivity, so in an anisotropic metal it mixes directions. It's left out where the anisotropy is extreme, or puts it above the mobility for every choice of axes. The ballistic conductance is per area of the named plane. x lies along a, y in the plane of a and b, and z at right angles to both.", "tests": "Our tests, as shares of a Hall tensor's largest component (or of 0.5e-10 m³/C, if that is more), for assumed scattering: in the main method, finer meshes and sheets moved about 4,000 metals' tensors at 0 K by a median 0.3%, about one in 100 by over 10%, and the worst by 56%. Our own sum over the triangles stands in for the orbits where the usual sheets failed, where ρλ differs over tenfold between directions, or where the tensors at 0 and 295 K lie very far apart. In PBEsol, VASP with BoltzTraP2 repeated 131 cells of up to 8 atoms within a median 2.5% for equal paths and 5% for equal times, though a tenth were over about 20% off, and the worst 73%. The finer settings moved the mean transverse magnetoresistance at 100 T nm by a median 0.3% of itself and up to 20%, where it's over 0.001%. HSE06's k-mesh is twice as coarse as the others', and neither it nor the phonons' meshes were tested.", "lab_check": "Our Hall coefficients missed their lab check, which was fixed beforehand for equal paths. In 15 nonmagnetic compounds at room temperature, two of them silicides and none an aluminide, the main method's differed from the measured ones by a median 59%, with one sign wrong, and 5 of 14 elements' signs were wrong too. For equal times the compounds' differed by 57%, with no sign wrong. With the phonons' own scattering they differed by 39%, with no sign wrong, in the 14 that gave a value. Most of the measurements are of films or were read off figures, and three doubtful ones were left out. Other studies of three of our worst misses, which we looked for only afterwards, differ from those used by up to tenfold and lie nearer to ours, so these figures may overstate our errors up to twofold.", "doubts": ["Some of these results are doubtful; see the notes after them."], "with_the_phonons'_scattering": {"method": "The linearised Boltzmann equation was solved at 295 K, at each functional's own 0 K lattice and without spin–orbit coupling, with harmonic phonons and their couplings from density-functional perturbation theory. It leaves out thermal expansion, anharmonicity, defects and all other scattering. The mean free path is ρλ over the resistivity, averaged over three axes.", "by_method": {"r²SCAN": {"Hall_coefficient_1e-10_m3_C": {"xx": 2.04, "xz": -1.64, "yy": 7.96, "zx": -1.0, "zz": -0.152, "mean": 3.28}, "resistivity_uohm_cm": {"xx": 66.1, "xz": -11.3, "yy": 19.1, "zx": -11.3, "zz": 87.7, "mean": 37.7}, "mean_free_path_nm": 4.67, "Hall_mobility_cm2_V_s": 8.7, "cell_lengths_A": [5.157, 3.574, 7.404]}}, "the_resistivity's_lab_check": "This method missed its lab check. At room temperature the main method differed from the measured phonon-limited resistivities of 10 compounds by a factor of 1.6 on average (7 too low). Studies of one compound can differ by 70%. It differed from 16 less certain values, most of which include defects' resistance, by a factor of 1.9 on average (15 too low)."}, "Hall_coefficient_at_295_K_for_assumed_scattering_1e-10_m3_C": {"r²SCAN": {"equal_mean_free_paths": {"xx": -0.287, "xz": -1.39, "yy": 7.84, "zx": -0.965, "zz": 0.306, "mean": 2.62}, "equal_relaxation_times": {"xx": 1.75, "xz": -1.06, "yy": 8.36, "zx": -0.549, "zz": 0.074, "mean": 3.39}}, "PBEsol": {"equal_mean_free_paths": {"xx": -1.28, "xz": -1.14, "yy": 4.25, "zx": -0.74, "zz": -0.318, "mean": 0.883}, "equal_relaxation_times": {"xx": 0.751, "xz": -0.915, "yy": 4.86, "zx": -0.489, "zz": -0.291, "mean": 1.77}}, "LAK": {"equal_mean_free_paths": {"xx": 0.368, "xz": -1.42, "yy": 11.6, "zx": -1.15, "zz": 0.858, "mean": 4.26}, "equal_relaxation_times": {"xx": 2.17, "xz": -1.06, "yy": 9.76, "zx": -0.713, "zz": 0.714, "mean": 4.22}}, "HSE06": {"equal_mean_free_paths": {"xx": 1.15, "xz": -1.24, "yy": 10.7, "zx": -0.952, "zz": 2.47, "mean": 4.76}, "equal_relaxation_times": {"xx": 1.43, "xz": -1.09, "yy": 4.48, "zx": -0.631, "zz": 0.323, "mean": 2.08}}, "r²SCAN with spin–orbit coupling": {"equal_mean_free_paths": {"xx": -0.253, "xz": -1.43, "yy": 7.55, "zx": -0.993, "zz": 0.461, "mean": 2.59}, "equal_relaxation_times": {"xx": 1.83, "xz": -1.07, "yy": 7.88, "zx": -0.594, "zz": 0.182, "mean": 3.3}}}, "its_mean_for_equal_paths": {"sign": "All 5 methods with a value have it positive, though they share that assumption.", "range_across_methods_1e-10_m3_C": 3.88, "as_percent_of_their_mean_size": 130.0}, "from_that_mean": {"r²SCAN": {"sign": "as of holes", "Hall_density_1e22_per_cm3": 2.38, "Hall_density_per_atom": 0.383, "Hall_mobility_for_each_nm_of_path_cm2_V_s": 1.39}, "PBEsol": {"sign": "as of holes", "Hall_density_1e22_per_cm3": 7.07, "Hall_density_per_atom": 1.14, "Hall_mobility_for_each_nm_of_path_cm2_V_s": 0.509}, "LAK": {"sign": "as of holes", "Hall_density_1e22_per_cm3": 1.46, "Hall_density_per_atom": 0.236, "Hall_mobility_for_each_nm_of_path_cm2_V_s": 2.12}, "HSE06": {"sign": "as of holes", "Hall_density_1e22_per_cm3": 1.31, "Hall_density_per_atom": 0.211, "Hall_mobility_for_each_nm_of_path_cm2_V_s": 2.18}, "r²SCAN with spin–orbit coupling": {"sign": "as of holes", "Hall_density_1e22_per_cm3": 2.41, "Hall_density_per_atom": 0.388, "Hall_mobility_for_each_nm_of_path_cm2_V_s": 1.34}}, "by_band_in_r²SCAN_for_equal_paths": {"about": "The bands near the Fermi level, upwards in energy, but for those with next to no part. Two that a screw axis sticks together on a face of the zone count as one.", "bands": [{"percent_of_the_conductivity": 8.1, "part_of_the_mean_Hall_coefficient_1e-10_m3_C": 4.06}, {"percent_of_the_conductivity": 82.2, "part_of_the_mean_Hall_coefficient_1e-10_m3_C": 0.57}, {"percent_of_the_conductivity": 9.7, "part_of_the_mean_Hall_coefficient_1e-10_m3_C": -2.01}]}, "magnetoresistance": {"about": "The rise of the resistivity in a field, in % and to no finer than 0.001, for equal paths. It depends only on the field times the path. A mean is over fields and currents along x, y and z. These values have no lab check.", "transverse_mean": {"r²SCAN": {"100 T nm": 1.8, "1000 T nm": 49.0}, "PBEsol": {"100 T nm": 1.5, "1000 T nm": 43.0}, "LAK": {"100 T nm": 1.8, "1000 T nm": 52.0}, "HSE06": {"100 T nm": 2.0, "1000 T nm": 48.0}, "r²SCAN with spin–orbit coupling": {"100 T nm": 1.7, "1000 T nm": 45.0}}, "longitudinal_mean": {"r²SCAN": {"100 T nm": 0.84, "1000 T nm": 20.0}, "PBEsol": {"100 T nm": 0.82, "1000 T nm": 19.0}, "LAK": {"100 T nm": 0.9, "1000 T nm": 22.0}, "HSE06": {"100 T nm": 0.93, "1000 T nm": 24.0}, "r²SCAN with spin–orbit coupling": {"100 T nm": 0.73, "1000 T nm": 19.0}}, "in_r²SCAN_at_100_T_nm": {"field along x": {"current along x": 0.98, "current along y": 0.45, "current along z": 2.1}, "field along y": {"current along x": 2.4, "current along y": 0.24, "current along z": 2.6}, "field along z": {"current along x": 2.6, "current along y": 0.48, "current along z": 1.3}}}, "Fermi_surface": {"r²SCAN": {"rho_lambda_1e-16_ohm_m2": {"xx": 26.3, "xz": -3.34, "yy": 10.5, "zx": -3.34, "zz": 39.9, "mean": 18.8}, "mean_speed_1e5_m_s": 3.94, "ballistic_conductance_1e15_S_m2": {"(001)": 0.251, "(100)": 0.311, "(010)": 0.575, "(110)": 0.506, "(101)": 0.298, "(011)": 0.524, "(111)": 0.458}}, "PBEsol": {"rho_lambda_1e-16_ohm_m2": {"xx": 21.9, "xz": -1.97, "yy": 10.1, "zx": -1.97, "zz": 36.1, "mean": 17.4}, "mean_speed_1e5_m_s": 3.64, "ballistic_conductance_1e15_S_m2": {"(001)": 0.275, "(100)": 0.354, "(010)": 0.609, "(110)": 0.539, "(101)": 0.334, "(011)": 0.552, "(111)": 0.487}}, "LAK": {"rho_lambda_1e-16_ohm_m2": {"xx": 32.2, "xz": -3.03, "yy": 10.7, "zx": -3.03, "zz": 41.0, "mean": 20.2}, "mean_speed_1e5_m_s": 4.21, "ballistic_conductance_1e15_S_m2": {"(001)": 0.24, "(100)": 0.271, "(010)": 0.553, "(110)": 0.479, "(101)": 0.263, "(011)": 0.503, "(111)": 0.433}}, "HSE06": {"rho_lambda_1e-16_ohm_m2": {"xx": 32.3, "xz": -5.26, "yy": 11.7, "zx": -5.26, "zz": 49.3, "mean": 21.9}, "mean_speed_1e5_m_s": 4.93, "ballistic_conductance_1e15_S_m2": {"(001)": 0.208, "(100)": 0.261, "(010)": 0.506, "(110)": 0.443, "(101)": 0.249, "(011)": 0.461, "(111)": 0.401}}, "r²SCAN with spin–orbit coupling": {"rho_lambda_1e-16_ohm_m2": {"xx": 27.2, "xz": -2.76, "yy": 10.7, "zx": -2.76, "zz": 40.9, "mean": 19.3}, "mean_speed_1e5_m_s": 3.9, "ballistic_conductance_1e15_S_m2": {"(001)": 0.244, "(100)": 0.299, "(010)": 0.563, "(110)": 0.494, "(101)": 0.287, "(011)": 0.512, "(111)": 0.446}}}, "at_0_K": {"Hall_coefficient_1e-10_m3_C": {"r²SCAN": {"equal_mean_free_paths": {"xx": 0.053, "xz": -1.88, "yy": 8.6, "zx": -1.27, "zz": 0.713, "mean": 3.12}, "equal_relaxation_times": {"xx": 1.8, "xz": -1.23, "yy": 10.2, "zx": -0.695, "zz": 0.131, "mean": 4.04}}}, "largest_change_of_a_component_with_finer_meshes_and_sheets_in_r²SCAN": {"equal_mean_free_paths": {"1e-10_m3_C": 0.028, "percent_of_the_largest_component": 0.3}, "equal_relaxation_times": {"1e-10_m3_C": 0.036, "percent_of_the_largest_component": 0.3}}}, "copper_calculated_likewise": {"Hall_coefficient_at_295_K_1e-10_m3_C": {"with_the_phonons'_scattering": {"r²SCAN": -0.399, "PBEsol": -0.389, "RPBE": -0.477}, "equal_mean_free_paths": {"r²SCAN": -0.357, "PBEsol": -0.358, "LAK": -0.35, "HSE06": -0.375}, "equal_relaxation_times": {"r²SCAN": -0.452, "PBEsol": -0.453, "LAK": -0.444, "HSE06": -0.472}}, "transverse_magnetoresistance_at_100_T_nm_percent": {"r²SCAN": 0.027, "PBEsol": 0.027, "LAK": 0.027, "HSE06": 0.028}}, "structure_in_r²SCAN": {"conventional_cell": {"lengths_A": [5.1571, 3.574, 7.4042], "angles_deg": [90.0, 109.44, 90.0]}, "primitive_vectors_A": [[5.1571, 0.0, 0.0], [0.0, 3.574, 0.0], [-2.4641, 0.0, 6.9821]], "fractional_sites": [["Hf", 0.2147, 0.25, 0.425], ["Hf", 0.7853, 0.75, 0.575], ["Hf", 0.7216, 0.25, 0.929], ["Hf", 0.2784, 0.75, 0.071], ["Ni", 0.1448, 0.25, 0.7916], ["Ni", 0.8552, 0.75, 0.2084], ["P", 0.6408, 0.25, 0.2899], ["P", 0.3592, 0.75, 0.7101]]}, "notes_on_the_results": {"doubts": ["In HSE06 the program warned of a possible lower state, with a gap or unpaired spins, though true metals can get that warning too. None was searched for.", "For a field along at least one axis, the Hall coefficient's sign depends on the scattering.", "In r²SCAN its ρλ differs 3.9-fold between directions, so a polycrystal's Hall coefficient can lie far from this mean."]}, "run_times": ["r²SCAN relaxation of the crystal, with a search for lower electronic states, in our DFT code (8 atoms): 407 s on 32 vCPUs (Intel Xeon).", "r²SCAN Fermi sheets at 295 K, with their orbits in a magnetic field, in our DFT code (8 atoms): 128 s on 16 vCPUs (AMD EPYC).", "r²SCAN Fermi sheets at 0 K, with their orbits in a magnetic field, in our DFT code, 2 runs (8 atoms): 81 to 91 s each on 16 vCPUs (AMD EPYC, Intel Xeon).", "PBEsol Fermi sheets at 295 K, with their orbits in a magnetic field, in our DFT code (8 atoms): 98 s on 16 vCPUs (Intel Xeon).", "LAK Fermi sheets at 295 K, with their orbits in a magnetic field, in our DFT code (8 atoms): 189 s on 16 vCPUs (Intel Xeon).", "HSE06 Fermi sheets at 295 K, with their orbits in a magnetic field, in our DFT code (8 atoms): 213 s on 16 vCPUs (AMD EPYC).", "r²SCAN with spin–orbit coupling Fermi sheets at 295 K, with their orbits in a magnetic field, in our DFT code (8 atoms): 253 s on 16 vCPUs (AMD EPYC).", "r²SCAN phonons and their Hall coefficient, in our DFT code (8 atoms): 4,348 s on 32 vCPUs (Intel Xeon)."]}